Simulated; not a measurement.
{"formula": "C22H22MnN8O6S2", "space_group": "P-1", "property": "effective masses", "method": {"name": "r²SCAN+rVV10 without spin–orbit coupling or phonons, as the bare bands' conductivity masses, averaged over each edge's carriers at 300 K", "program": "The DFT code and BoltzTraP2 26.3.1", "known_error": "We have no test on magnets or on bands as narrow as its electrons' and holes', whose masses depend strongly on the functional, and whose real carriers often hop as small polarons."}, "notes": ["A carrier's mass is the harmonic mean over directions.", "The distance to the next band is the least at one k-point, among the states within 0.1 eV of the edge.", "A density-of-states mass is that of one band with both spins which would hold as many carriers.", "The moments are held in their order, which a real crystal may have lost at 300 K. Another order, even of nearly the same energy, can halve or double a heavy mass.", "Values are capped at 50 mₑ. A heavier mass is only rough, and the interpolation's noise can make it far too light.", "Coordinates of k are in the reciprocal axes of the conventional cell.", "The remaining notes are on the crystal's structure and ground state.", "Without a U, the gap in r²SCAN+rVV10 of a compound with moments on an open d shell can be several times too narrow.", "r²SCAN+rVV10 can choose the wrong magnetic order, or give one to a crystal that really has none."], "caution": "Some of these results are doubtful; see the notes after them.", "values": {"electron_mass_mₑ": 12, "electron_masses_by_direction_mₑ": {"along a": 5.0, "at 6° from the normal to the ab plane": 26, "at 16° from b": "over 50"}, "electron_density_of_states_mass_mₑ": 7.2, "effective_density_of_conduction_states_at_300_K_per_cm3": 4.8e+20, "conduction_bottom_at": "zone-boundary point k = (0, 0, 0.5)", "distance_to_the_next_conduction_band_of_its_spin_eV": 0.94, "distance_to_the_conduction_bottom_of_the_other_spin_eV": 0.01, "hole_mass_mₑ": "over 50", "hole_masses_by_direction_mₑ": {"at 9° from [01−1]": "over 50", "at 23° from a": "over 50", "at 16° from [1−1−1]": "over 50"}, "hole_density_of_states_mass_mₑ": 14, "effective_density_of_valence_states_at_300_K_per_cm3": 1.3e+21, "valence_top_at": "Γ", "distance_to_the_next_valence_band_of_its_spin_eV": 0.82, "distance_to_the_valence_top_of_the_other_spin_eV": 1.81}, "structure": {"cell": {"a": 7.876, "b": 9.708, "c": 9.922, "alpha": 59.76, "beta": 85.48, "gamma": 75.18}, "sites": [["Mn", "1a", 0, 0, 0], ["C", "2i", 0.1416, 0.9438, 0.7111], ["C", "2i", 0.1656, 0.1766, 0.674], ["C", "2i", 0.1808, 0.2572, 0.0122], ["C", "2i", 0.1902, 0.0276, 0.5611], ["C", "2i", 0.2466, 0.6105, 0.621], ["C", "2i", 0.2595, 0.5973, 0.4892], ["C", "2i", 0.3381, 0.0087, 0.1537], ["C", "2i", 0.3959, 0.555, 0.7208], ["C", "2i", 0.4166, 0.1093, 0.1717], ["C", "2i", 0.4233, 0.5293, 0.4493], ["C", "2i", 0.4438, 0.5154, 0.3123], ["O", "2i", 0.1426, 0.4781, 0.2667], ["O", "2i", 0.1801, 0.7563, 0.1386], ["O", "2i", 0.3293, 0.5699, 0.0463], ["N", "2i", 0.1264, 0.0381, 0.7804], ["N", "2i", 0.1905, 0.1023, 0.0536], ["N", "2i", 0.2054, 0.1748, 0.5401], ["N", "2i", 0.315, 0.2659, 0.0812], ["H", "2i", 0.0816, 0.3639, 0.9326], ["H", "2i", 0.1181, 0.8227, 0.7747], ["H", "2i", 0.1644, 0.2796, 0.6889], ["H", "2i", 0.1196, 0.6618, 0.6497], ["H", "2i", 0.1435, 0.6401, 0.4139], ["H", "2i", 0.2175, 0.2757, 0.436], ["H", "2i", 0.2141, 0.9971, 0.4696], ["H", "2i", 0.3351, 0.3718, 0.0685], ["H", "2i", 0.3778, 0.877, 0.2038], ["H", "2i", 0.3855, 0.5666, 0.8242], ["H", "2i", 0.466, 0.9145, 0.7633], ["S", "2i", 0.2606, 0.5852, 0.1802]], "relaxed_in": "r²SCAN+rVV10", "starting_structure": "a measured one from the Crystallography Open Database"}, "ground_state": {"method": "r²SCAN+rVV10", "program": "dft", "energy_above_hull_meV_per_atom": 211, "magnetic_order": "ferromagnetic", "kind_of_order_is_decided_in_this_method": false}, "notes_on_the_results": {"notes": ["Electrons, whose edge lies at the zone-boundary point k = (0, 0, 0.5): 5.05 mₑ along a, 26.4 at 6° from the normal to the ab plane and 70 at 16° from b, with a harmonic mean of 12.0. Their density-of-states mass, that of one band with both spins which would hold as many carriers as all their valleys do, is 7.18 mₑ. At the edge's own wavevector, the next band of its spin lies 1.07 eV higher. Among the states within 0.1 eV of the edge, that vertical distance falls to about 0.94 eV. The other spin's edge lies about 0.01 eV higher.", "The valence band comes within 0.02 eV of its top at the zone-boundary point k = (0, 0, 0.5) too.", "Holes, whose edge lies at Γ: 790 mₑ at 9° from [01−1], 2500 at 23° from a and 4400 at 16° from [1−1−1], with a harmonic mean of 1600. Their band comes within 0.02 eV of that edge at the zone-boundary point k = (0, 0, 0.5), where the gap counts as direct. Their density-of-states mass, that of one band with both spins which would hold as many carriers as all their valleys do, is 14.0 mₑ. At the edge's own wavevector, the next band of its spin lies 0.82 eV lower. Among the states within 0.1 eV of the edge, that vertical distance is no smaller. The other spin's edge lies about 1.81 eV lower.", "The gap of these bands, 1.21 eV, is well under HSE06's, 2.76, so their edges may be other states than the real ones, or have other shapes.", "The remaining notes are on the crystal's structure and ground state.", "The magnetic order is undecided, since the lowest states are too close to rank with confidence. The spins lie 7.9 Å or more apart and hardly couple, so they would be paramagnetic at all but the lowest temperatures."]}, "run_times": {"this_property": ["r²SCAN+rVV10 single point with band energies, 4 runs (61 atoms, 72 k-points, spin-polarised): from 86 s (bands at 52 k-points) to 2.9 min (bands at 320 k-points) on 16 vCPUs (AMD EPYC), summing to 8.7 min.", "BoltzTraP2, band interpolation and Boltzmann transport (61 atoms, 3 bands, 140 irreducible k-points): 2 s on 4 vCPUs (Intel Xeon).", "Together these used 2.3 vCPU-hours."]}}